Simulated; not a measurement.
{"formula": "Ti4CrSi3", "space_group": "I4/mcm", "property": "surface energy and work function", "of": {"face": "(1 0 0)", "termination": "Ti, with Si at 0.63 Å beneath it as cut"}, "method": {"name": "r²SCAN on a slab", "program": "dft", "known_error": "In our r²SCAN tests on four faces of Fe and Ni, work functions were 0.25 to 1.0 eV too low, and Fe's mean surface energy matched measurement; other magnets' are untested."}, "notes": ["The slab was started in the crystal's magnetic order, and no other was tried at the face.", "The surface stress is rough: in our test on one face of a metal, it went from 0.8 to 1.9 N/m with the mesh and the thickness.", "The moments are sizes, for each element's outermost atoms, however deep those lie. Each is within a sphere whose radius is about 0.4 of its atom's shortest bond, so a change in that bond at the face changes the value by that alone.", "The cut breaks 33.6 Ti–Si (2.61 to 2.82 Å), 16.8 Ti–Cr (3.10 Å) and 8.4 Ti–Ti (2.75 to 2.76 Å) bonds per nm², for the two new faces together.", "The slab is bare and stoichiometric. A learned potential (PET-OMat) chose its cut and starting positions, from which r²SCAN relaxed it. A reconstruction may have been missed, and no other thickness was tried.", "The remaining notes are on the crystal's structure and ground state.", "r²SCAN can give a metal moments that are too large, or that the real one lacks, and can choose the wrong order."], "structure": {"cell": {"a": 9.771, "c": 4.873}, "sites": [["Ti", "16k", 0.0811, 0.2197, 0], ["Cr", "4b", 0, 0.5, 0.25], ["Si", "4a", 0, 0, 0.25], ["Si", "8h", 0.1554, 0.6554, 0]], "relaxed_in": "r²SCAN", "starting_structure": "a guess, made by putting other elements into another crystal's structure, and relaxing or resizing it with learned potentials", "slab": {"atoms": 96, "thickness_A": 14.7, "surface_cell": {"a": 4.87, "b": 19.54, "gamma": 90.0}}}, "values": {"surface_energy_J_per_m2": 2.38, "work_function_eV": 4.12, "tensile_surface_stress_averaged_over_directions_N_per_m": 1.9, "outer_atoms_move_out_from_slab_middle_A": {"Ti": -0.06}, "moment_within_spheres_of_topmost_atoms_μB": {"Cr": 2.33}, "their_moment_within_spheres_in_the_crystal_μB": {"Cr": 2.05}}, "ground_state": {"method": "r²SCAN", "program": "dft", "energy_above_hull_meV_per_atom": 0, "magnetic_order": "antiferromagnetic"}, "run_times": {"this_property": ["The learned potential PET-OMat, first guess at the structure, which DFT may not use (32 atoms): 11 s on 4 vCPUs (AMD EPYC).", "The learned potential PET-OMat, screening and relaxations of candidate slabs, 4 runs: from 53 s (at most 96 atoms, 1 face) to 2.3 min (at most 96 atoms, 5 faces) on 16 vCPUs, summing to 5.4 min.", "r²SCAN relaxation in a fixed cell, 4 runs (spin-polarised, cell with vacuum): from 6.5 min (32 atoms, 64 k-points, 6 steps) to 29 min (128 atoms, 12 k-points, 6 steps) on 16 vCPUs, summing to 74 min.", "r²SCAN single point, 8 runs (spin-polarised): from 3.0 min (32 atoms, 720 k-points) to 23 min (128 atoms, 24 k-points, cell with vacuum) on 16 vCPUs (Intel Xeon), summing to 67 min.", "Together these used 39 vCPU-hours.", "These runs were for 4 cuts of its faces together."]}}